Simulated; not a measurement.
{"property": "hyperfine couplings of a paramagnetic defect, as ESR and ENDOR would see them", "host": "anatase TiO₂", "formula": "TiO2", "defect": "Mn on a site of Ti", "symbol": "Mn_Ti", "charge": -2, "spin_S": "5/2", "method": "Every coupling is calculated by DFT, and not measured, in the plane-wave PAW program VASP 6.6.1 (a patched build), with the tensors as in Szász, Hornos, Marsman and Gali (Phys. Rev. B 88, 075202). Each is under its method's name: the screened hybrid HSE06; DD-PBE0, an unscreened hybrid with a share of 1/ε∞ = 0.166 of exact exchange (with ε∞ from r²SCAN in our DFT code); the meta-GGA r²SCAN; or the GGA PBEsol. With less exact exchange a trapped carrier tends to spread further. The cell has 162 sites, on r²SCAN's lattice from our DFT code, with the Γ point alone, a cutoff of 400 eV and the PAW files Mn_pv, O and Ti_sv. The starting structure and the spin came from an earlier search over sites, shapes and spins, in r²SCAN and HSE06 in our DFT code. HSE06 relaxed it at that spin, aiming at forces under 0.05 eV/Å. Each method was then made self-consistent at that one structure and spin, from HSE06's orbitals. The contact term includes VASP's perturbative term for the core's polarisation at Mn and O, which VASP finds with a GGA's potential in every method. No zero-field splitting is given, since this method can't give one for spins on heavier atoms or on separate anions. The calculation is scalar-relativistic, with no spin–orbit coupling, and so has no g shift and no orbital term. It has no vibrations either. Nuclear spins, moments and abundances are from EasySpin's table, after Stone (IAEA INDC(NDS)-0658 and 0650).", "lab_check": "For transition-metal guests' own nuclei, the method missed its check against 28 measured couplings: HSE06's median error in a coupling's size was 39%, with 8 within 30%. DD-PBE0's was 39%, r²SCAN's 51% and PBEsol's 48%. Even the 16 d³ and d⁵ ions of V to Fe, which have little orbital moment, were all too small in size in HSE06, by 30 to 57%. The 5 d⁷ and d⁸ ions of Co, Ni and Cu, whose orbital term is left out, were all too large, by 15 to 216%. For nuclei other than transition-metal guests' own, the method passed its check against 73 measured couplings of 45 centres: HSE06's median error in a coupling's size was 7%, with 65 within 30%. DD-PBE0's was 7%, r²SCAN's 10% and PBEsol's 19%. HSE06's median error in 16 measured quadrupole couplings' sizes was 8%, and 58 of 71 centres had the point group of their source's model. Signs weren't checked, and many of the measured values were read from abstracts or from others' tables. Another 8 measured centres have no finished calculation.", "known_error": "In tests in HSE06 on a few centres, the largest coupling of the atom with the most spin changed by up to 7% in a cell twice as large (5 centres, in SiC, AlN, Si₃N₄ and HfO₂), by up to 3% with a higher cutoff and finer grids (9 centres), and by under 1% when relaxed further (10). In the first two of those tests, weaker couplings changed by up to 11% and 6%. All of those were at the Γ point. For five more centres in smaller cells of InGaZnO₄, In₂O₃ and ZnO, three of them at a mean-value point, the higher cutoff and finer grids changed none by over 4%. In narrower gaps the spin reaches further, and the errors are larger: for Se⁺ in Si, in PBEsol, 512 sites on a mesh changed the nearest Si's coupling by about 20%, and a weaker one by over a factor of two. Each PAW file was tested on a few small radicals or free ions, against all-electron X2C in PySCF in the same functional, with the coupling's operator by our own code. Each isotope below has VASP's error in a for the worst test with s-like spin, and for the worst with pure p or d spin, whose a comes from polarisation alone, where there was such a test. Those errors are percentages of the all-electron HSE06 value, and a positive one lies on the side away from zero. With p or d spin, much of r²SCAN's and PBEsol's difference from HSE06 in a is this error in the core's treatment, so b and the atoms' spins compare the functionals more fairly. The field gradients weren't tested in that way. Quadrupole couplings of B, Zn, Ga, Ge and In may be somewhat off. Searching 47 defects again, with three times the random moves, found a state that was over 0.1 eV lower at 5 of their 154 stable charges (3%), all in oxides.", "definitions": "Couplings are for H = S·A·I, with the state's whole spin S, and include the sign of the isotope's magnetic moment. The isotropic part a is the contact term. The axial part b is half of the dipolar principal value of largest size, so an axial tensor has a + 2b along its axis and a − b across it. At g = 2, 28.0 MHz splits a line by 1 mT. Vzz is the electric field gradient's principal value of largest size, and η is |Vxx − Vyy|/|Vzz|. In the methods other than HSE06, b and Vzz are from the principal values whose axes lie nearest to HSE06's. An atom's spin is the net spin, in electrons, of all the space that is nearer to it than to any other atom, so a vacancy's is shared among its neighbours. The parts by angular momentum are those within its PAW sphere, which misses much of a diffuse orbital and can take in some of a neighbour's. Places are in Å from the defect's middle. They and the axes are in the Cartesian frame of the primitive cell below. A small v is a vacancy.", "notes": ["Spin lies in the d shell of Mn. Except in high-spin d⁵ and octahedral d³, the missing orbital term can change its couplings by up to a factor of three, or even their sign."], "structure_in_HSE06": {"in_words": "One Mn lies on a 6-fold site of Ti, with 6 O at 2.05 to 2.19 Å.", "atoms_as_element_x_y_z_spin": ["Mn 0.00 0.00 0.00 4.53", "O 0.00 1.99 -0.50 0.04", "O -1.99 -0.01 0.50 0.04", "O 1.99 0.00 0.50 0.04", "O 0.00 -1.99 -0.50 0.04", "O 0.00 0.00 2.19 0.05", "O 0.00 0.00 -2.19 0.05"]}, "spin_on_all_atoms_by_element": {"HSE06": {"Mn": 4.53, "O": 0.26, "Ti": 0.21}, "DD-PBE0": {"Mn": 4.47, "O": 0.27, "Ti": 0.26}, "r²SCAN": {"Mn": 4.41, "O": 0.27, "Ti": 0.33}, "PBEsol": {"Mn": 4.25, "O": 0.33, "Ti": 0.42}}, "isotopes": {"⁵⁵Mn": {"I": "5/2", "γ/2π_MHz/T": 10.529, "Q_barn": 0.33, "natural_abundance_percent": 100.0, "tests_on_radicals": {"with pure d spin": {"all_electron_a_in_HSE06_MHz": -291, "VASP's_error_percent": {"HSE06": -9, "r²SCAN": 13, "PBEsol": 0}}}}, "¹⁷O": {"I": "5/2", "γ/2π_MHz/T": -5.774, "Q_barn": -0.0256, "natural_abundance_percent": 0.038, "tests_on_radicals": {"with s-like spin": {"all_electron_a_in_HSE06_MHz": -275, "VASP's_error_percent": {"HSE06": 3, "r²SCAN": 15, "PBEsol": 6}}, "with pure p spin": {"all_electron_a_in_HSE06_MHz": -58.8, "VASP's_error_percent": {"HSE06": 5, "r²SCAN": 69, "PBEsol": 19}}, "VASP's_error_in_b_in_HSE06_percent": 2}}}, "about_the_shells": "No symmetry was imposed on the runs. The approximate point group has those of the crystal's operations that keep the nearby atoms within 0.07 Å (0.2 Å in a flexible network, if its bonds match), and the main spins and their couplings within 15%, in HSE06 or on a mesh if one was run. Spins and tensors are averaged over it, since the supercell and its k-point often have less symmetry than the defect. Where they split like nuclei by more than that, the group found is too low. A shell is the nuclei of one element that lie about as far from the defect's middle and whose principal values match within about 5% of the largest, by symmetry or by chance. Its values are their mean, and its place, neighbours and axis are those of one of them. Only the defect's own atoms, those with the most spin and the most strongly coupled are given, and none that lies nearly as close to the defect's image in the next cell. The values are for one frozen structure, whose spin can be gathered on fewer atoms than ESR finds. A real centre that hops or tunnels between like distortions shows their average, and one on another of the host's sites may differ.", "approximate_point_group": "D2d", "shells": [{"nucleus": "⁵⁵Mn", "count": 1, "role": "the defect's own and the one with the most spin in HSE06", "place_Å": "0.00 0.00 0.00", "neighbours": "6 O at 2.05 to 2.19 Å", "spin_on_each_atom": {"HSE06": 4.53, "DD-PBE0": 4.47, "r²SCAN": 4.406, "PBEsol": 4.252}, "spin_in_its_sphere_in_HSE06": {"s": 0.018, "p": 0.024, "d": 4.448}, "isotropic_a_MHz": {"HSE06": -159, "DD-PBE0": -151, "r²SCAN": -130, "PBEsol": -127}, "core's_part_of_a_in_HSE06_MHz": -233, "axial_b_MHz": {"HSE06": 0.46, "DD-PBE0": 0.89, "r²SCAN": 1.42, "PBEsol": 2.1}, "principal_values_in_HSE06_MHz": [-159, -159, -158], "quadrupole_coupling_eQVzz/h_MHz": {"HSE06": 17.4, "DD-PBE0": 15.4, "r²SCAN": 14.4, "PBEsol": 10.4}, "η_in_HSE06": 0.0}, {"nucleus": "¹⁷O", "count": 4, "place_Å": "0.00 -1.99 -0.50", "from_the_nearest_atom_with_the_most_spin_Å": 2.05, "neighbours": "2 Ti at 1.83 to 1.91 Å and 1 Mn at 2.05 Å", "spin_on_each_atom": {"HSE06": 0.037, "DD-PBE0": 0.038, "r²SCAN": 0.037, "PBEsol": 0.046}, "spin_in_its_sphere_in_HSE06": {"s": 0.004, "p": 0.004}, "isotropic_a_MHz": {"HSE06": -8.87, "DD-PBE0": -9.02, "r²SCAN": -9.64, "PBEsol": -8.7}, "core's_part_of_a_in_HSE06_MHz": 0.06, "axial_b_MHz": {"HSE06": -0.72, "DD-PBE0": -0.71, "r²SCAN": -0.7, "PBEsol": -0.78}, "principal_values_in_HSE06_MHz": [-10.3, -8.21, -8.1], "axis_of_b_in_HSE06": "0.00 1.00 0.08", "quadrupole_coupling_eQVzz/h_MHz": {"HSE06": -0.68, "DD-PBE0": -0.76, "r²SCAN": -0.75, "PBEsol": -0.99}, "η_in_HSE06": 0.12}, {"nucleus": "¹⁷O", "count": 2, "place_Å": "0.00 0.00 -2.19", "from_the_nearest_atom_with_the_most_spin_Å": 2.19, "neighbours": "2 Ti at 1.86 to 1.87 Å and 1 Mn at 2.19 Å", "spin_on_each_atom": {"HSE06": 0.051, "DD-PBE0": 0.052, "r²SCAN": 0.051, "PBEsol": 0.057}, "spin_in_its_sphere_in_HSE06": {"s": 0.004, "p": 0.025}, "isotropic_a_MHz": {"HSE06": -7.62, "DD-PBE0": -7.65, "r²SCAN": -8.5, "PBEsol": -7.26}, "core's_part_of_a_in_HSE06_MHz": 0.84, "axial_b_MHz": {"HSE06": -1.19, "DD-PBE0": -1.17, "r²SCAN": -1.13, "PBEsol": -1.08}, "principal_values_in_HSE06_MHz": [-10.0, -6.76, -6.1], "axis_of_b_in_HSE06": "0.00 0.00 1.00", "quadrupole_coupling_eQVzz/h_MHz": {"HSE06": 1.17, "DD-PBE0": 1.09, "r²SCAN": 1.02, "PBEsol": 0.94}, "η_in_HSE06": 0.95}], "agreement_between_methods": {"about": "Each is against HSE06. The overlap is 1 − Σ|s − s′|/Σ(|s| + |s′|) over all atoms, and is 1 where their spins are the same. The counts and the mean are over the shells above that have a principal value of 5 MHz or more in HSE06, and the mean is of the changes' sizes, in the principal value whose axis lies nearest to that of HSE06's largest.", "DD-PBE0": {"overlap_of_the_atoms'_spins": 0.99, "shells_with_the_same_sign_of_a": "3 of 3", "same_strongest_shell": true, "mean_change_in_the_largest_principal_value_percent": 2}, "r²SCAN": {"overlap_of_the_atoms'_spins": 0.97, "shells_with_the_same_sign_of_a": "3 of 3", "same_strongest_shell": true, "mean_change_in_the_largest_principal_value_percent": 11}, "PBEsol": {"overlap_of_the_atoms'_spins": 0.94, "shells_with_the_same_sign_of_a": "3 of 3", "same_strongest_shell": true, "mean_change_in_the_largest_principal_value_percent": 8}}, "host_crystal": {"space_group": "I4_1/amd", "primitive_cell_Å": ["-3.7775 0.0000 0.0000", "0.0000 -3.7775 0.0000", "1.8888 1.8888 4.7904"], "supercell_matrix": [[2, -1, 2], [1, -2, -2], [4, 1, 1]], "nearest_image_Å": 12.8}, "run_times": ["a rough start in PBEsol or PBEsol+U, an HSE06 relaxation, and the couplings in HSE06 and then in the three other methods, in VASP (162 atoms): 10,414 s on 16 vCPUs (AMD EPYC)."]}